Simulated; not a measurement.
{"formula": "Cs3LaI6", "space_group": "P4_2/m", "property": "relaxed structure and formation energy", "method": {"name": "r²SCAN+rVV10", "program": "our DFT code"}, "notes": ["A learned potential took the relaxation's first steps, and DFT finished it. No distortion of lower symmetry was looked for, except any that an order of spins or orbitals brings, so the crystal may be unstable against one.", "The values with spin–orbit coupling rest on a further run, with no atom moved. All the others leave it out. In our tests on six compounds, our DFT code and VASP differed by 0.01 eV per atom on average in the coupling's effect on the formation energy.", "The hull is built from a list of measured and predicted phases of these elements, in the same method. Most of those were relaxed by a learned potential and then loosely by DFT, which in a few left the potential's cell as it was.", "A label such as Cs1 counts that element's sites, in the structure's order.", "The formation energy is relative to bcc Cs, double hcp La and solid I₂.", "Our list of phases has no other structure of this formula, so none was compared.", "The gap of a halide in r²SCAN+rVV10 is typically 25 to 35% too narrow, by our tests.", "With spin–orbit coupling a gap in r²SCAN+rVV10 is usually too narrow, so it needn't be nearer the real one than the gap without."], "caution": "Some of these results are doubtful; see the notes after them.", "values": {"formation_energy_eV_per_atom": -1.807, "energy_above_hull_meV_per_atom": 0, "cohesive_energy_eV_per_atom": 3.34, "band_gap_eV": 3.72, "gap_is_direct": false, "least_direct_gap_eV": 3.74, "density_g_per_cm3": 4.49, "volume_Å3_per_atom": 48.03, "magnetic_order": "none", "formation_energy_with_spin_orbit_eV_per_atom": -1.793, "band_gap_with_spin_orbit_eV": 3.42, "least_direct_gap_with_spin_orbit_eV": 3.42, "dimensions_of_bonding": 3, "is_polar": false, "nearest_neighbours_Å": {"La–I": 3.15, "Cs–I": 3.81}, "neighbours": {"Cs1": "8 I (4 at 3.84 and 4 at 3.89 Å) [CsI₈ cube]", "Cs2": "10 I at 3.81 to 4.37 Å", "La": "6 I (2 at 3.15 and 4 at 3.16 Å) [LaI₆ octahedron]", "I1": "1 La at 3.15 Å and 4 Cs (1 at 3.81, 1 at 3.82 and 2 at 4.37 Å)", "I2": "1 La at 3.16 Å and 5 Cs at 3.84 to 4.25 Å"}, "lowest_mixture_of_other_formulas": [{"formula": "CsI", "space_group": "Pm-3m", "share_of_atoms": 0.6, "formation_energy_eV_per_atom": -1.802, "structure_is_from": "the Materials Project"}, {"formula": "LaI3", "space_group": "Cmcm", "share_of_atoms": 0.4, "formation_energy_eV_per_atom": -1.773, "structure_is_from": "the Materials Project"}], "energy_above_that_mixture_meV_per_atom": -17}, "structure": {"cell": {"a": 10.542, "c": 8.645}, "sites": [["Cs", "2a", 0, 0, 0], ["Cs", "4j", 0.4062, 0.2314, 0], ["La", "2c", 0, 0.5, 0], ["I", "4j", 0.2891, 0.5748, 0], ["I", "8k", 0.0675, 0.2965, 0.2557]], "relaxed_in": "r²SCAN+rVV10", "before_relaxation": {"source": "a calculated one from the Materials Project", "space_group": "P4_2/m", "cell": {"a": 10.726, "c": 8.847}, "sites": [["Cs", "2a", 0, 0, 0], ["Cs", "4j", 0.4116, 0.2321, 0], ["La", "2c", 0, 0.5, 0], ["I", "4j", 0.2865, 0.5712, 0], ["I", "8k", 0.0617, 0.2985, 0.2523]]}}, "notes_on_the_results": {"notes": ["The relaxed crystal is itself among the listed phases, one from the Materials Project, and the Materials Project or the COD lists a sample in its space group.", "No moments survive from a start with parallel spins.", "The band gap is indirect, from a point near k = (0.44, 0.22, 0.44) to Γ. The least direct gap lies at a point near k = (0.44, 0.22, 0.44). Here k is in the reciprocal axes of the conventional cell.", "Its band edges weren't searched for again with spin–orbit coupling, so its gap with that may be too wide."], "on_the_method": {"known_error": "On compounds with a large volume per atom in our tests, it missed measured formation enthalpies by 0.06 eV per atom and volumes by 1.7% on average. Its competing phases and elements may have used any of our builds. Put on one zero, their energies agreed within 0.13 meV per atom in nine of ten, but about one magnetic run in fifty ended in another state."}}, "run_times": {"relaxation_and_ground_state": ["Our DFT code, r²SCAN+rVV10 single point (20 atoms, 3×3×3 k-mesh, spin-polarised): 17 s on 16 vCPUs (AMD EPYC).", "Our DFT code, r²SCAN+rVV10 single point (20 atoms, 8 k-points): 16 s on 4 vCPUs (AMD EPYC).", "Our DFT code, r²SCAN+rVV10 relaxation, 2 runs (20 atoms): 17 s (54 k-points, 2 steps) and 22 s (3×3×3 k-mesh, 6 steps) on 16 vCPUs (AMD EPYC).", "Our DFT code, r²SCAN+rVV10 single point with band energies, 2 runs (20 atoms, 3×3×3 k-mesh): 22 s (bands at 27 k-points) and 30 s (bands at 33 k-points) on 16 vCPUs (AMD EPYC).", "Our DFT code, r²SCAN+rVV10+SOC single point with band energies (20 atoms, 8 k-points, bands at 10 k-points): 25 s on 16 vCPUs (AMD EPYC).", "Together these used 37 vCPU-minutes."]}}